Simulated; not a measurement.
{"material": "amorphous Si₈₃B₁₇ oxide", "family": "silicate glasses and oxynitrides", "design": {"base": "Si", "second": "B", "second_percent": 17, "third": null, "third_percent": 0, "fourth": null, "fourth_percent": 0, "nitrogen": 0}, "nominal_atomic_percent": {"B": 5.83, "O": 65.69, "Si": 28.47}, "method": "One cell of this glass, which learned potentials quenched from the melt and DFT then relaxed. One cell's values scatter about the glass's. Springs kept the hot anions from pairing. So fast a quench leaves more disorder than a real glass has, and the composition may really crystallise or unmix. VASP then calculated the cells in r²SCAN+rVV10 at one k-point, without spin. A cell counts as relaxed if no force is over 0.15 eV/Å. A learned potential proposes how the ions follow a strain or a field, and directions in which it slides are pinned. That can leave one cell's modulus a fifth too high. The moduli are Voigt's averages, an upper bound. Neighbours are counted within 1.32 times the cation's usual distance to its three nearest anions, and their means are over the cations. The mean bond length averages each kind of bond's median. The formation energy is from the elements' crystals and molecules, whose runs had their own cutoff and k-meshes, with no correction. The electrons' responses are plain r²SCAN's. The spectrum is of independent electrons on a finer mesh, with the empty bands raised by HSE06's shift. Tauc's line is fitted where α is 30,000 to 200,000 per cm, and no gap is given where it ends well below the cells' lowest transitions. The index is at 633 nm, from ε∞ in a finite field, with that spectrum's dispersion.", "check_against_measurements": {"summary": "Against measurements on dense films and bulk glasses of oxides and oxynitrides, this method's mean error, and its root-mean-square error in a change, were: density 1% low and 5% (45 cases); Young's modulus 18% low and 21% (29 cases); index 1% high and 3% (34 cases); dielectric constant κ 3% low and 37% (76 cases); Tauc gap 13% low and 23% (31 cases, and 1 with no value). Over amorphous materials of all sorts, they were 1% high and 2% for 50 bond lengths, and 1% high and 13% for 53 coordination numbers. No formation energy or thermal conductivity was compared.", "properties": {"density": {"bar": "met", "least_change_taken_as_resolved": "12%"}, "Young's modulus": {"bar": "missed, with an error in a change of 21% (23% among films), against a bar of 11% and 64% for predicting no change", "least_change_taken_as_resolved": "26%"}, "refractive index": {"bar": "missed, with an error in a change of 4.1% among films, against a bar of 3.5% and 19% for predicting no change", "least_change_taken_as_resolved": "7%"}, "dielectric constant κ": {"bar": "missed, with an error in a change of 37% (45% among films), against a bar of 15% and 90% for predicting no change", "least_change_taken_as_resolved": "57%"}, "Tauc gap": {"bar": "missed, with an error in a change of 23%, against a bar of 9% and 39% for predicting no change", "least_change_taken_as_resolved": "26%"}, "mean bond length": {"bar": "missed, with an error in a change of 2.7% among films, against a bar of 2% and 22% for predicting no change", "least_change_taken_as_resolved": "4%"}, "mean coordination number": {"bar": "missed, with an error in a change of 13% (15% among films), against a bar of 10% and 69% for predicting no change", "least_change_taken_as_resolved": "17%"}}}, "atoms_in_the_cell": {"B": 6, "O": 67, "Si": 29}, "density_g_per_cm3": 2.057, "youngs_modulus_gpa": 45.633, "mean_coordination": 3.8, "mean_bond_length_angstrom": 1.584, "formation_energy_ev_per_atom": -2.888, "bulk_modulus_gpa": 26.75, "shear_modulus_gpa": 18.769, "failures": [], "structure_from_the_learned_potential": {"cubic_cell_side_angstrom": 11.626, "positions_angstrom": {"B": [[1.005, 3.539, 9.954], [2.851, 2.055, 3.785], [9.351, 8.455, 6.865], [2.279, 2.233, 8.219], [6.225, 10.628, 2.451], [11.204, 0.27, 1.41]], "O": [[6.369, 6.469, 8.705], [9.025, 8.302, 5.532], [6.63, 1.588, 0.394], [6.611, 3.447, 10.266], [7.533, 4.044, 1.178], [3.609, 9.428, 10.802], [0.247, 4.179, 1.701], [1.459, 2.454, 9.277], [11.041, 8.831, 3.878], [7.511, 10.355, 8.275], [5.875, 10.751, 6.317], [9.29, 0.243, 7.075], [10.492, 6.358, 4.576], [9.306, 4.251, 3.319], [9.423, 11.564, 9.652], [2.327, 5.252, 5.707], [4.1, 10.795, 4.403], [8.056, 3.85, 8.086], [2.459, 3.31, 4.018], [0.13, 4.185, 4.564], [8.725, 7.652, 7.793], [11.051, 11.156, 2.54], [4.565, 3.863, 5.71], [5.12, 3.598, 1.032], [10.703, 8.004, 1.044], [0.092, 3.26, 10.922], [5.066, 9.598, 8.644], [1.412, 4.816, 9.652], [1.05, 9.114, 11.205], [5.404, 11.376, 10.546], [8.239, 10.387, 0.092], [3.702, 1.859, 2.729], [4.112, 5.564, 7.651], [3.968, 1.453, 0.242], [5.374, 11.284, 1.605], [0.243, 1.48, 1.414], [5.378, 1.391, 5.329], [1.752, 6.045, 0.388], [2.29, 7.403, 9.692], [6.503, 11.101, 3.714], [2.72, 3.258, 7.445], [6.805, 9.473, 2.016], [2.371, 1.078, 4.607], [6.418, 8.285, 6.856], [4.377, 5.541, 10.402], [2.601, 0.924, 7.968], [9.536, 5.668, 1.168], [9.768, 2.96, 1.021], [9.554, 4.295, 5.921], [1.53, 10.331, 3.844], [6.14, 8.922, 11.03], [7.42, 5.794, 6.405], [10.673, 11.459, 0.242], [2.005, 9.995, 8.842], [10.938, 11.079, 5.173], [10.204, 9.234, 10.428], [8.924, 7.596, 2.955], [2.595, 3.674, 1.101], [2.325, 10.608, 6.309], [7.15, 3.274, 5.67], [0.212, 11.465, 7.621], [11.513, 6.886, 10.408], [1.907, 5.581, 3.029], [5.669, 2.786, 7.773], [8.108, 7.744, 0.51], [10.251, 9.414, 7.222], [7.509, 1.353, 8.775]], "Si": [[8.406, 0.077, 8.428], [6.498, 3.21, 0.276], [4.913, 5.845, 9.017], [9.632, 10.655, 10.945], [2.232, 8.996, 10.097], [9.866, 7.799, 4.243], [5.678, 2.769, 6.115], [1.676, 4.935, 1.549], [11.366, 2.911, 0.823], [6.963, 2.86, 8.791], [9.036, 4.232, 1.708], [1.797, 11.155, 7.736], [9.324, 7.234, 1.43], [8.071, 4.304, 6.519], [6.211, 9.754, 7.508], [3.401, 4.485, 6.655], [7.298, 9.128, 0.503], [10.589, 10.947, 6.743], [3.824, 2.676, 1.312], [5.35, 0.59, 0.29], [1.662, 4.641, 4.35], [11.539, 10.358, 3.847], [2.575, 11.106, 4.791], [11.27, 8.293, 11.18], [10.257, 4.761, 4.542], [7.25, 7.024, 7.432], [5.484, 11.445, 4.924], [5.061, 9.826, 10.25], [1.396, 6.24, 10.432]]}}, "structure_relaxed_by_dft": {"cubic_cell_side_angstrom": 11.635, "positions_angstrom": {"B": [[1.04, 3.537, 9.978], [2.852, 2.052, 3.801], [9.362, 8.459, 6.875], [2.3, 2.223, 8.233], [6.239, 10.637, 2.445], [11.21, 0.267, 1.422]], "O": [[6.369, 6.473, 8.709], [9.041, 8.292, 5.539], [6.631, 1.597, 0.384], [6.594, 3.446, 10.259], [7.542, 4.049, 1.159], [3.612, 9.444, 10.812], [0.248, 4.179, 1.725], [1.508, 2.449, 9.315], [11.049, 8.828, 3.879], [7.519, 10.367, 8.286], [5.893, 10.771, 6.32], [9.297, 0.246, 7.074], [10.489, 6.354, 4.552], [9.308, 4.242, 3.313], [9.437, 11.585, 9.656], [2.315, 5.247, 5.727], [4.111, 10.783, 4.411], [8.022, 3.861, 8.075], [2.435, 3.295, 4.051], [0.119, 4.186, 4.575], [8.731, 7.655, 7.806], [11.062, 11.151, 2.545], [4.559, 3.867, 5.709], [5.124, 3.601, 1.033], [10.707, 8.012, 1.039], [0.141, 3.26, 10.96], [5.064, 9.621, 8.643], [1.424, 4.822, 9.669], [1.054, 9.115, 11.219], [5.398, 11.396, 10.551], [8.246, 10.401, 0.075], [3.715, 1.883, 2.745], [4.116, 5.547, 7.671], [3.963, 1.459, 0.252], [5.388, 11.304, 1.604], [0.237, 1.482, 1.443], [5.372, 1.389, 5.317], [1.742, 6.051, 0.398], [2.299, 7.41, 9.707], [6.513, 11.11, 3.712], [2.725, 3.245, 7.445], [6.817, 9.485, 1.999], [2.387, 1.058, 4.612], [6.433, 8.304, 6.866], [4.386, 5.556, 10.424], [2.614, 0.912, 7.973], [9.543, 5.678, 1.172], [9.782, 2.974, 1.005], [9.543, 4.305, 5.921], [1.534, 10.327, 3.851], [6.148, 8.939, 11.02], [7.414, 5.811, 6.402], [10.679, 11.473, 0.249], [2.004, 9.997, 8.85], [10.951, 11.077, 5.177], [10.222, 9.252, 10.431], [8.921, 7.614, 2.947], [2.593, 3.682, 1.112], [2.33, 10.604, 6.316], [7.14, 3.282, 5.66], [0.219, 11.473, 7.621], [11.526, 6.893, 10.412], [1.91, 5.578, 3.048], [5.66, 2.767, 7.763], [8.119, 7.753, 0.489], [10.252, 9.429, 7.232], [7.514, 1.357, 8.773]], "Si": [[8.415, 0.082, 8.432], [6.497, 3.221, 0.263], [4.916, 5.85, 9.032], [9.646, 10.674, 10.949], [2.236, 9.004, 10.109], [9.867, 7.802, 4.238], [5.669, 2.767, 6.104], [1.674, 4.942, 1.564], [11.384, 2.913, 0.839], [6.949, 2.855, 8.784], [9.042, 4.238, 1.7], [1.804, 11.156, 7.742], [9.326, 7.245, 1.424], [8.056, 4.317, 6.51], [6.219, 9.772, 7.514], [3.398, 4.48, 6.666], [7.308, 9.138, 0.485], [10.599, 10.958, 6.749], [3.824, 2.687, 1.32], [5.348, 0.6, 0.29], [1.654, 4.637, 4.368], [11.551, 10.354, 3.851], [2.584, 11.095, 4.797], [11.279, 8.3, 11.184], [10.254, 4.757, 4.539], [7.254, 7.035, 7.441], [5.493, 11.449, 4.922], [5.062, 9.845, 10.251], [1.402, 6.245, 10.445]]}}, "run_times": ["melt and quench on the learned potential PET-MAD-S 1.6 (with VASP's single points, to correct its pressure), 3 runs (99 to 102 atoms): 2,491 to 2,743 s each on 4 vCPUs (Intel Xeon).", "r²SCAN+rVV10 relaxation in VASP, 6 runs (99 to 102 atoms): 306 to 498 s each on 16 vCPUs (AMD EPYC).", "r²SCAN response to a field in VASP, 4 runs (99 to 102 atoms): 847 to 1,536 s each on 16 vCPUs (AMD EPYC).", "r²SCAN+rVV10 force constants in VASP, 4 runs (99 to 102 atoms): 443 to 759 s each on 16 vCPUs (AMD EPYC, Intel Xeon).", "r²SCAN+rVV10 elastic constants in VASP, 6 runs (99 to 102 atoms): 660 to 1,003 s each on 16 vCPUs (AMD EPYC, Intel Xeon).", "HSE06 levels in VASP, 4 runs (99 to 102 atoms): 112 to 170 s each on 16 vCPUs (AMD EPYC).", "r²SCAN optical spectrum in VASP, 4 runs (99 to 102 atoms): 359 to 588 s each on 16 vCPUs (AMD EPYC, Intel Xeon).", "melt and quench on the learned potential PET-MAD-S 1.6, 3 runs (102 atoms): 3,012 to 5,733 s each on 4 vCPUs (AMD EPYC, Intel Xeon).", "r²SCAN response to a field in VASP (again, by damped steps, as the Born charges had missed their sum rule), 3 runs (102 atoms): 1,572 to 2,538 s each on 16 vCPUs (AMD EPYC)."]}